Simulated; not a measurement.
{"formula": "C10H6F2N4", "space_group": "P-1", "property": "refractive index and optical absorption", "method": {"name": "r²SCAN+rVV10 by independent particles, moved to HSE06's gap, without excitons, local fields, phonons or spin–orbit coupling", "program": "dft", "known_error": "In our tests on three crystals of molecules or rare-gas atoms the refractive index was 6 to 9% too high, partly because their relaxed cells are denser than the measured ones."}, "notes": ["Local fields, which are strong in a molecule or a molecular ion, would lower the index most along its bonds, and can halve the birefringence.", "The onsets rest on HSE06's gap, which is too narrow in such crystals, and leave out excitons, which lower a real edge and so take back much of that error, or reverse it. In our two tests, that gap lay 0.3 and 0.4 eV above the measured edge of absorption.", "Coordinates of k are in the reciprocal axes of the conventional cell."], "caution": "The crystal's structure or ground state is in some doubt; see the notes after the results.", "structure": {"cell": {"a": 5.022, "b": 8.49, "c": 10.784, "alpha": 77.04, "beta": 84.23, "gamma": 76.84}, "sites": [["C", "2i", 0.02, 0.4936, 0.3134], ["C", "2i", 0.0257, 0.3337, 0.6989], ["C", "2i", 0.1528, 0.9866, 0.7592], ["C", "2i", 0.1575, 0.5973, 0.608], ["C", "2i", 0.1584, 0.7543, 0.2186], ["C", "2i", 0.2446, 0.4073, 0.2484], ["C", "2i", 0.2539, 0.0776, 0.6325], ["C", "2i", 0.38, 0.6638, 0.1559], ["C", "2i", 0.4217, 0.4904, 0.1722], ["C", "2i", 0.4381, 0.2531, 0.9271], ["H", "2i", 0.1299, 0.8649, 0.7517], ["H", "2i", 0.13, 0.0712, 0.5562], ["H", "2i", 0.2169, 0.985, 0.1319], ["H", "2i", 0.3, 0.9705, 0.8317], ["H", "2i", 0.3706, 0.3077, 0.5782], ["H", "2i", 0.4667, 0.022, 0.6115], ["N", "2i", 0.114, 0.9208, 0.2045], ["N", "2i", 0.2398, 0.2482, 0.6388], ["N", "2i", 0.2911, 0.1811, 0.9943], ["N", "2i", 0.3054, 0.6717, 0.5438], ["F", "2i", 0.2847, 0.2423, 0.2682], ["F", "2i", 0.3575, 0.5904, 0.8857]], "relaxed_in": "r²SCAN+rVV10", "starting_structure": "a measured one from the Crystallography Open Database"}, "values": {"refractive_index_at_long_wavelengths": 1.89, "electronic_permittivity": 3.56, "refractive_index_at_589_nm": 2.11, "refractive_index_at_589_nm_by_polarisation": {"at 34° from c": 1.52, "at 47° from a": 2.22, "at 39° from b": 2.47}, "birefringence_at_long_wavelengths": 0.604, "birefringence_at_589_nm": 0.95, "abbe_number": null, "onset_of_direct_absorption_at_1_per_μm_eV": 2.4, "onset_above_band_gap_eV": 0.04, "onset_of_direct_absorption_at_10_per_μm_eV": 2.45, "direct_absorption_at_589_nm_per_μm": 0, "efficiency_of_an_ideal_solar_cell_0.5_μm_thick_by_direct_absorption_percent": 12.6}, "ground_state": {"method": "r²SCAN+rVV10", "program": "dft", "energy_above_hull_meV_per_atom": 348, "magnetic_order": "none"}, "notes_on_the_results": {"notes": ["Every transition is moved up by 0.69 eV, which makes the least direct gap 2.39 eV, as in HSE06. The band gap in HSE06 is 2.35 eV, and without phonons nothing is absorbed between the two.", "The transition across r²SCAN+rVV10's least direct gap, at the zone-boundary point k = (0.5, 0.5, 0.5), is forbidden or nearly so: its Kane energy 2|p|²/m is under 0.01 eV. The first transition at that point whose mean Kane energy is 1 eV or more lies 1.47 eV higher. But absorption is strong just above that gap, so the transition across the least direct gap doesn't describe the edge.", "Some polarisation reaches 1 per μm at 2.39 eV, and at 2.51 eV all of them do, a spread of 0.11 eV. The first polarisation lies at 33° from b and the last at 23° from c, 89° apart.", "Up to 9 eV, the mean ε₂, smoothed by 0.1 eV, has 6 peaks, of which the lowest in energy and the most prominent are 3.2 at 2.6 eV, 2.5 at 3.9 eV, 3.3 at 5.5 eV and 4.5 at 8.9 eV.", "The mean index rises by 0.2649 from 656 to 486 nm, for an Abbe number of 4.2, which doesn't count, since the crystal absorbs at or near those wavelengths.", "Sunlight (AM1.5G) offers 8.2 mA/cm² above the band gap of 2.35 eV, of which a film 500 nm thick on a mirror, with no reflection at its front, absorbs 6.7. With only the radiative loss of a perfect absorber with that gap, a film's efficiency would be 12.6%.", "The remaining notes are on the crystal's structure and ground state.", "Its volume ends 8% smaller than in the measured structure from which it began. The calculation leaves out thermal and zero-point expansion.", "In our tests on crystals of molecules, so narrow a gap in r²SCAN+rVV10 was typically 25 to 40% narrower than HSE06's, which may itself be too narrow."]}, "run_times": {"this_property": ["HSE06 single point with band energies (44 atoms, 30 k-points, bands at 8 k-points): 31 s on 32 vCPUs (AMD EPYC).", "r²SCAN+rVV10 single point with independent-particle optics (44 atoms, 48 k-points, 12-point k-mesh for the optics, 186 bands, k·p interpolation between the k-points): 22 s on 16 vCPUs (AMD EPYC).", "r²SCAN+rVV10 single point with independent-particle optics (44 atoms, 48 k-points, 1 k-point for the optics, 57 empty bands): 25 s on 16 vCPUs (AMD EPYC).", "Together these used 29 vCPU-minutes."]}}